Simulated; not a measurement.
{"material": "amorphous SiO₂/largely crystalline HfO₂ with an oxide layer of 75% Tb and 25% Mg", "family": "dipole layers between amorphous silica and largely crystalline hafnia", "design": {"dopant": "Tb", "codopant": "Mg", "share": 25}, "added_cations_1e14_per_cm2": {"Mg": 1.81, "Tb": 5.44}, "method": "Learned potentials made this structure. NEP89 quenched the two films, and PET-MAD relaxed them, and then, with every mass set to 25 u, melted the middle of the stack at 5000 K, held it at 3200 K for 4.5 ps, cooled it to 1400 K in 9 ps and then to 100 K, and relaxed it. r²SCAN in our DFT code at 500 eV (PAW, Γ point, dipole correction) then relaxed it for up to 12 steps, towards 0.12 eV/Å. Atoms tagged 0 stayed where the potentials put them, and those tagged 2 moved as one body. The undoped stacks' and crystalline oxides' values were calculated beforehand in our DFT code, with the same PAW files. A threshold shift is the vacuum step of a blank, which is the same stack with a layer of HfO₂, less this stack's. The learned potential is poor for open 4f shells, so it melted Y in place of Tb, and only the DFT relaxation tells the two apart. There Tb is trivalent, with its 4f electrons held in the core, so their levels are left out of the gap.", "check_against_measurements": "This method missed its check: for six elements, differences between mean shifts were 0.32 V off, where 0.25 was allowed and predicting no change gives 0.44. That supports a large change's direction, and not its size. The other quantities are unchecked. No measured shift was compared for Tb.", "limits": "There is no silicon channel, gate metal or fixed charge, and the layer was put at the interface by hand. The potentials have no explicit long-range electrostatics. PET-MAD's energies favour large dipoles more than r²SCAN's do, so it probably exaggerates differences between layers. The slab's free faces can set its gap. The melt's height is fixed by an assumed volume for each oxide, which the added thickness mostly repeats.", "note": "This is one small glass. Its step scatters from glass to glass by 0.6 to 1.2 V, depending on the layer, so only the mean of many is a prediction. A state's shares are as our DFT code divides it among the atoms, and another division would give other shares.", "caution": "Some of these results are doubtful; see the notes after them.", "zero_of_the_shifts": "The blank only adds HfO₂ to HfO₂, which should shift nothing, yet its vacuum step lies 0.26 ± 0.05 V from that of the stack with no layer, for an unknown cause. So the zero of these shifts is unsure by about that much, and those from the blank were mostly more negative than the measured ones.", "threshold_shift_of_all_cells_V": {"mean": -0.389, "standard_error": 0.071, "cells": 128, "mean_from_the_stack_with_no_layer": -0.124}, "r2SCAN": {"vacuum_step_hafnia_less_silica_eV": -2.06, "slab_gap_eV": 3.502, "highest_filled_state_shares": {"O": 0.95, "Si": 0.03, "Hf": 0.0, "Tb": 0.02, "Mg": 0.0}, "lowest_empty_state_shares": {"O": 0.39, "Si": 0.0, "Hf": 0.61, "Tb": 0.0, "Mg": 0.0}, "threshold_shift_V": 1.264, "largest_force_left_eV_per_angstrom": 0.117, "dopants": {"Mg": {"effective_coordination_number": 4.05, "oxygen_bond_angstrom": 2.004, "share_of_its_oxygens_on_Si": 0.29, "share_of_its_oxygens_on_Hf": 0.86}, "Tb": {"effective_coordination_number": 5.45, "oxygen_bond_angstrom": 2.274, "share_of_its_oxygens_on_Si": 0.56, "share_of_its_oxygens_on_Hf": 0.6}}, "Si_O_Si_bridges": 41, "oxygens_on_one_Si": 15, "O_O_bonds": 0}, "structure_from_the_learned_potentials": {"cell_angstrom": [10.5, 10.5, 29.0], "elements": "O Si O O Si O O O Si O O O Si Si O O Si O O Si Si Si O O O O O O O Si Si O O Si O Si Si O Si O O O O O O O Si O O Si O Si O Si O Si O O O Si O O O Si O O Si Si O O O O O O Hf O O Hf O Hf O Hf O O Hf O O O O O O Hf O O Hf Hf O O Hf O Hf O O O O O O Hf Hf Hf O Hf O Hf Hf O Hf O O O O Hf O O O Hf Hf O O Hf O O O Hf O O Hf O O O Hf O O O Tb Mg Mg Tb O O Tb Tb Tb Tb O O O O O O O O O", "tags": "1110100111100111100000000110110111001101000010001111101001101001000010112221222212112121221121211111221121111122211211221122122112221211122212211111111111111111111", "positions_angstrom": [[2.608, 9.416, 14.843], [1.778, 3.31, 16.307], [5.978, 6.184, 9.272], [5.727, 4.44, 7.444], [2.809, 8.324, 10.895], [9.86, 3.636, 6.044], [4.069, 10.345, 7.783], [3.361, 8.467, 12.414], [0.759, 10.331, 11.167], [6.823, 3.771, 9.746], [0.37, 9.499, 12.565], [3.89, 1.062, 5.44], [5.192, 7.603, 6.228], [7.218, 2.186, 9.83], [0.699, 4.837, 9.975], [3.25, 5.683, 9.204], [1.657, 5.988, 9.366], [2.062, 2.992, 5.793], [9.553, 6.292, 6.202], [6.739, 4.906, 8.601], [4.602, 10.347, 6.237], [10.162, 10.208, 6.67], [0.714, 2.523, 7.98], [4.682, 3.587, 5.356], [3.867, 2.398, 7.699], [1.953, 4.446, 15.158], [9.689, 4.932, 15.605], [0.279, 1.008, 5.873], [8.718, 2.052, 9.111], [8.633, 8.76, 9.525], [3.622, 2.554, 6.079], [1.647, 7.158, 10.573], [1.91, 0.825, 12.246], [5.936, 8.092, 15.894], [6.201, 0.14, 6.405], [4.479, 6.776, 9.072], [3.313, 8.214, 13.994], [0.45, 1.292, 10.422], [4.22, 1.172, 8.725], [4.121, 2.226, 12.561], [7.399, 4.626, 5.468], [4.439, 8.884, 5.53], [8.222, 4.952, 7.915], [5.248, 6.187, 5.434], [5.866, 1.389, 9.229], [1.017, 6.368, 7.909], [5.783, 4.693, 5.851], [9.318, 7.638, 8.538], [0.434, 5.504, 12.479], [0.569, 4.203, 11.486], [3.35, 1.478, 10.071], [2.878, 1.984, 11.589], [9.482, 1.426, 13.352], [8.778, 4.847, 6.368], [2.381, 6.903, 14.252], [7.301, 9.563, 6.908], [8.658, 9.953, 6.129], [9.498, 7.339, 13.947], [9.909, 9.454, 10.362], [10.303, 7.266, 7.294], [7.53, 1.865, 11.422], [10.142, 0.188, 8.224], [4.367, 7.405, 7.598], [8.601, 2.499, 12.543], [7.586, 9.566, 8.51], [0.325, 8.695, 6.64], [10.347, 1.604, 8.991], [0.586, 2.57, 6.365], [9.65, 3.457, 11.697], [6.732, 8.081, 6.505], [8.031, 7.922, 10.754], [4.158, 7.967, 10.101], [8.669, 9.357, 21.63], [5.169, 6.634, 21.829], [1.67, 8.109, 23.215], [8.252, 4.991, 17.887], [3.411, 1.713, 23.638], [10.416, 0.272, 22.108], [5.162, 4.105, 21.632], [10.416, 5.521, 22.116], [7.627, 3.324, 13.589], [5.172, 8.108, 23.219], [3.322, 5.171, 20.027], [0.028, 10.022, 16.076], [6.917, 0.27, 22.116], [8.77, 7.677, 18.07], [6.915, 1.71, 23.644], [6.984, 0.04, 19.926], [10.419, 9.404, 23.582], [1.667, 6.634, 21.827], [6.88, 9.302, 15.453], [8.626, 3.717, 19.53], [1.666, 1.385, 21.823], [4.758, 7.839, 14.742], [8.663, 2.857, 23.22], [1.929, 9.104, 19.566], [3.476, 0.059, 19.977], [0.326, 7.262, 16.086], [7.037, 1.38, 17.757], [3.682, 8.049, 19.637], [1.664, 2.856, 23.216], [6.922, 9.404, 23.592], [5.197, 5.42, 18.103], [5.316, 4.573, 14.838], [3.419, 6.964, 23.638], [5.225, 0.376, 17.96], [2.363, 9.905, 17.71], [5.102, 4.092, 19.578], [10.347, 0.922, 17.609], [6.896, 6.546, 18.313], [10.416, 1.71, 23.64], [3.417, 5.521, 22.114], [8.668, 6.635, 21.828], [1.943, 8.302, 16.501], [3.38, 1.228, 18.077], [8.666, 1.387, 21.826], [1.457, 3.478, 19.646], [10.384, 5.125, 19.85], [3.421, 9.407, 23.59], [10.42, 6.962, 23.643], [1.387, 4.188, 17.689], [8.508, 9.216, 19.451], [5.174, 9.355, 21.634], [5.167, 1.383, 21.83], [6.946, 5.242, 20.04], [8.67, 8.108, 23.216], [6.916, 5.52, 22.117], [0.678, 2.118, 16.012], [1.93, 3.344, 11.654], [3.416, 0.271, 22.113], [6.907, 4.153, 23.593], [1.673, 9.356, 21.629], [6.964, 6.763, 16.083], [5.163, 2.858, 23.218], [6.815, 7.992, 19.745], [1.448, 1.659, 18.582], [5.23, 9.311, 19.41], [8.658, 4.107, 21.635], [6.921, 6.96, 23.644], [1.664, 4.105, 21.633], [0.428, 5.924, 14.471], [10.409, 4.152, 23.589], [3.412, 4.156, 23.59], [6.703, 2.78, 19.192], [8.884, 8.525, 15.81], [3.689, 5.588, 15.254], [3.451, 6.449, 18.565], [9.858, 7.637, 11.853], [10.44, 10.03, 19.563], [8.444, 10.329, 17.721], [7.528, 4.493, 15.618], [5.525, 2.662, 14.089], [10.315, 5.938, 17.772], [0.754, 0.567, 14.165], [2.033, 9.62, 10.389], [10.233, 2.626, 20.086], [3.165, 6.827, 16.722], [6.646, 2.382, 16.136], [1.315, 7.558, 18.497], [8.93, 2.325, 17.88], [5.535, 8.196, 17.511], [3.197, 2.484, 16.486], [3.606, 2.742, 19.358]]}, "structure_after_r2SCAN": {"cell_angstrom": [10.5, 10.5, 29.0], "elements": "O Si O O Si O O O Si O O O Si Si O O Si O O Si Si Si O O O O O O O Si Si O O Si O Si Si O Si O O O O O O O Si O O Si O Si O Si O Si O O O Si O O O Si O O Si Si O O O O O O Hf O O Hf O Hf O Hf O O Hf O O O O O O Hf O O Hf Hf O O Hf O Hf O O O O O O Hf Hf Hf O Hf O Hf Hf O Hf O O O O Hf O O O Hf Hf O O Hf O O O Hf O O Hf O O O Hf O O O Tb Mg Mg Tb O O Tb Tb Tb Tb O O O O O O O O O", "tags": "1110100111100111100000000110110111001101000010001111101001101001000010112221222212112121221121211111221121111122211211221122122112221211122212211111111111111111111", "positions_angstrom": [[2.544, 9.225, 14.802], [1.658, 3.117, 16.202], [5.976, 6.18, 9.281], [5.727, 4.44, 7.444], [2.75, 8.276, 10.852], [9.86, 3.636, 6.044], [4.069, 10.345, 7.783], [3.285, 8.385, 12.375], [0.694, 10.256, 11.131], [6.824, 3.761, 9.74], [0.351, 9.361, 12.519], [3.89, 1.062, 5.44], [5.192, 7.603, 6.228], [7.21, 2.172, 9.79], [0.713, 4.748, 9.911], [3.262, 5.661, 9.19], [1.662, 5.929, 9.337], [2.062, 2.992, 5.793], [9.553, 6.292, 6.202], [6.739, 4.906, 8.601], [4.602, 10.347, 6.237], [10.162, 10.208, 6.67], [0.714, 2.523, 7.98], [4.682, 3.587, 5.356], [3.867, 2.398, 7.699], [1.837, 4.243, 15.047], [9.616, 4.75, 15.534], [0.279, 1.008, 5.873], [8.717, 2.057, 9.089], [8.586, 8.732, 9.517], [3.622, 2.554, 6.079], [1.614, 7.086, 10.549], [1.858, 0.718, 12.215], [5.831, 7.872, 15.793], [6.201, 0.14, 6.405], [4.479, 6.776, 9.072], [3.221, 8.029, 13.924], [0.426, 1.249, 10.419], [4.22, 1.172, 8.725], [4.065, 2.083, 12.51], [7.399, 4.626, 5.468], [4.439, 8.884, 5.53], [8.222, 4.952, 7.915], [5.248, 6.187, 5.434], [5.851, 1.388, 9.216], [1.017, 6.368, 7.909], [5.783, 4.693, 5.851], [9.318, 7.638, 8.538], [0.381, 5.39, 12.395], [0.54, 4.102, 11.408], [3.3, 1.415, 10.04], [2.815, 1.88, 11.551], [9.45, 1.278, 13.254], [8.778, 4.847, 6.368], [2.273, 6.725, 14.132], [7.301, 9.563, 6.908], [8.658, 9.953, 6.129], [9.385, 7.155, 13.855], [9.822, 9.455, 10.37], [10.303, 7.266, 7.294], [7.49, 1.79, 11.372], [10.142, 0.188, 8.224], [4.367, 7.405, 7.598], [8.587, 2.382, 12.473], [7.586, 9.566, 8.51], [0.325, 8.695, 6.64], [10.347, 1.604, 8.991], [0.586, 2.57, 6.365], [9.624, 3.35, 11.629], [6.732, 8.081, 6.505], [7.974, 7.859, 10.71], [4.124, 7.966, 10.083], [8.547, 9.138, 21.512], [5.047, 6.415, 21.711], [1.548, 7.889, 23.097], [8.132, 4.774, 17.789], [3.289, 1.493, 23.521], [10.294, 0.052, 21.991], [5.04, 3.885, 21.514], [10.294, 5.301, 21.998], [7.629, 3.194, 13.539], [5.049, 7.888, 23.102], [3.202, 4.956, 19.913], [-0.05, 9.812, 16.014], [6.795, 0.051, 21.998], [8.657, 7.46, 17.977], [6.793, 1.49, 23.526], [6.867, -0.168, 19.805], [10.297, 9.184, 23.464], [1.545, 6.414, 21.709], [6.75, 9.091, 15.341], [8.51, 3.494, 19.422], [1.544, 1.165, 21.705], [4.656, 7.594, 14.654], [8.541, 2.637, 23.102], [1.81, 8.904, 19.453], [3.36, -0.151, 19.868], [0.222, 7.075, 15.98], [6.919, 1.157, 17.677], [3.557, 7.837, 19.508], [1.542, 2.636, 23.098], [6.8, 9.184, 23.474], [5.089, 5.21, 17.988], [5.236, 4.362, 14.754], [3.297, 6.745, 23.521], [5.105, 0.157, 17.847], [2.24, 9.711, 17.612], [4.988, 3.882, 19.461], [10.236, 0.715, 17.532], [6.783, 6.337, 18.217], [10.294, 1.49, 23.522], [3.295, 5.301, 21.996], [8.546, 6.415, 21.71], [1.83, 8.102, 16.413], [3.27, 1.018, 17.955], [8.544, 1.168, 21.709], [1.354, 3.26, 19.537], [10.267, 4.905, 19.751], [3.299, 9.187, 23.472], [10.298, 6.742, 23.525], [1.297, 3.983, 17.592], [8.386, 9.003, 19.333], [5.052, 9.135, 21.516], [5.045, 1.164, 21.712], [6.823, 5.04, 19.929], [8.548, 7.888, 23.099], [6.794, 5.3, 21.999], [0.533, 1.94, 15.955], [1.897, 3.255, 11.633], [3.294, 0.051, 21.995], [6.785, 3.933, 23.476], [1.551, 9.136, 21.511], [6.869, 6.559, 15.991], [5.041, 2.639, 23.1], [6.693, 7.784, 19.646], [1.345, 1.438, 18.5], [5.105, 9.091, 19.292], [8.536, 3.887, 21.518], [6.799, 6.741, 23.526], [1.542, 3.886, 21.515], [0.326, 5.752, 14.382], [10.287, 3.933, 23.472], [3.29, 3.936, 23.472], [6.577, 2.571, 19.098], [8.771, 8.328, 15.701], [3.596, 5.375, 15.122], [3.332, 6.229, 18.446], [9.815, 7.519, 11.771], [10.312, 9.834, 19.481], [8.328, 10.104, 17.604], [7.434, 4.288, 15.56], [5.524, 2.455, 13.975], [10.202, 5.719, 17.658], [0.708, 0.402, 14.121], [1.958, 9.553, 10.33], [10.124, 2.413, 19.978], [3.03, 6.601, 16.609], [6.545, 2.161, 16.063], [1.179, 7.367, 18.398], [8.805, 2.105, 17.803], [5.428, 7.98, 17.409], [3.056, 2.257, 16.371], [3.504, 2.532, 19.226]]}, "notes_on_the_results": {"known_limit": "Where our DFT code holds a lanthanide's 4f shell in the core, it uses pslibrary's PAW files with an added f projector. That projector was set by agreement with VASP, so a repeat in VASP isn't wholly independent. "}, "run_times": ["melt and quench of 2 cells with the learned potential PET-MAD, 64 runs (163 atoms): 2,876 to 5,284 s each on 4 vCPUs (AMD EPYC, Intel Xeon).", "r²SCAN relaxation in our DFT code, 128 runs (163 atoms): 132 to 1,214 s each on 16 vCPUs (AMD EPYC, Intel Xeon).", "HSE06 single point in our DFT code, 4 runs (163 atoms): 536 to 1,090 s each on 16 vCPUs (AMD EPYC, Intel Xeon)."]}